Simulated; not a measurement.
{"formula": "Ag(C4H4N2)(NO2)", "space_group": "C2/c", "property": "band gap", "method": {"name": "HSE06, without phonons or spin–orbit coupling, but for the values that name the coupling", "program": "dft", "known_error": "In our tests on 80 compounds of Cu or Ag, HSE06 missed the measured gap by 0.35 eV on average, and was usually too narrow."}, "notes": ["Coordinates of k are in the reciprocal axes of the conventional cell.", "The remaining notes are on the crystal's structure and ground state.", "Another structure of this formula may hold other molecules, as an isomer does, and then isn't a form of the same compound."], "caution": "The crystal's structure or ground state is in some doubt; see the notes after the results.", "structure": {"cell": {"a": 12.072, "b": 7.891, "c": 6.026, "beta": 96.54}, "sites": [["Ag", "4e", 0, 0.035, 0.25], ["C", "8f", 0.1676, 0.335, 0.3814], ["C", "8f", 0.242, 0.0815, 0.5049], ["O", "8f", 0.0736, 0.2503, 0.8648], ["N", "4e", 0, 0.6651, 0.25], ["N", "8f", 0.1598, 0.1663, 0.3865], ["H", "8f", 0.101, 0.4051, 0.2865], ["H", "8f", 0.2359, 0.0554, 0.0088]], "relaxed_in": "r²SCAN+rVV10", "starting_structure": "a measured one from the Crystallography Open Database"}, "values": {"band_gap_eV": 2.89, "gap_type": "direct", "valence_top_at": "zone-boundary point k = (1, 0, 0)", "conduction_bottom_at": "zone-boundary point k = (1, 0, 0)", "least_direct_gap_eV": 2.89, "band_gap_with_spin_orbit_eV": 2.88}, "ground_state": {"method": "r²SCAN+rVV10", "program": "dft", "energy_above_hull_meV_per_atom": 469, "band_gap_eV": 1.69, "magnetic_order": "none"}, "notes_on_the_results": {"notes": ["The gap with spin–orbit coupling is HSE06's, less the 0.01 eV that the coupling takes from the gap in r²SCAN on this structure.", "The remaining notes are on the crystal's structure and ground state.", "Its volume ends 7% smaller than in the measured structure from which it began.", "Another structure of this formula, a measured one (COD 7201960) in space group Pca2_1, lies 219 meV per atom below the crystal."]}, "run_times": {"this_property": ["HSE06 single point with band energies (28 atoms, 36 k-points, bands at 4 k-points): 28 s on 16 vCPUs (AMD EPYC).", "r²SCAN single point (28 atoms, 32 k-points): 11 s on 4 vCPUs (AMD EPYC).", "r²SCAN single point (28 atoms, 126 k-points): 10 s on 16 vCPUs (AMD EPYC).", "r²SCAN single point with band energies (28 atoms, 32 k-points, bands at 79 k-points): 12 s on 16 vCPUs (AMD EPYC).", "r²SCAN single point with band energies (28 atoms, 32 k-points, bands at 5 k-points): 11 s on 4 vCPUs (AMD EPYC).", "r²SCAN+SOC single point with band energies (28 atoms, 32 k-points, with a search for the band edges over many further k-points): 13 s on 16 vCPUs (AMD EPYC).", "Together these used 18 vCPU-minutes.", "Of these, the runs added for a study of the band edges with spin–orbit coupling (methods run: r²SCAN, r²SCAN+SOC) used 11 vCPU-minutes.", "A calculation may also rest on runs that weren't added for it."]}}